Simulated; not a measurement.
{"formula": "Li4Mn3Sn5O16", "space_group": "Cm", "property": "magnetic ground state among collinear orders", "method": {"name": "r²SCAN+U (U = 1.7 eV on Mn)", "program": "dft", "known_error": "On oxides and halides with a U in our tests, it told rightly whether a magnet has a net moment or is an antiferromagnet in 158 of 184, missed measured ordered moments by 0.3 μB on average, and gave an order to 10 of 11 that really have none. Its competing phases and elements may have used any of our builds. Put on one zero, their energies agreed within 0.13 meV per atom in nine of ten, but about one magnetic run in fifty ended in another state."}, "notes": ["The moments are spins alone, and a site's is that within a sphere whose radius is about 0.4 of its atom's shortest bond.", "A label such as Mn1 counts that element's sites, in the structure's order.", "The values with spin–orbit coupling rest on a further run, with no atom moved and the spins started along c. All the others leave it out.", "In our tests on oxides, the gap in r²SCAN with a U missed measured ones by 0.5 eV on average, and was about as often too wide as too narrow."], "caution": "Some of these results are doubtful; see the notes after them.", "values": {"magnetic_order": "ferrimagnetic", "kind_of_order_is_decided_in_this_method": false, "net_moment_μB_per_formula_unit": 5.0, "magnetisation_T": 0.18, "site_moments_μB": {"Mn1": 4.15, "Mn2": [3.4, -3.4], "O3": 0.03, "O9": 0.03, "O10": [0.05, -0.05], "O11": 0.03, "O12": [0.05, -0.05]}, "with_spin_orbit": {"sizes_of_spin_moments_μB": {"Mn": {"from": 3.39, "to": 4.15}}, "net_spin_moment_μB_per_formula_unit": 5.0}, "without_it_on_the_same_k_points": {"sizes_of_spin_moments_μB": {"Mn": {"from": 3.39, "to": 4.15}}, "net_spin_moment_μB_per_formula_unit": 5.0}, "list_of_orders": [{"order": "the ground state's order (spins opposed in all of the Mn2–Mn2 pairs at 2.96 Å, all at 3.06 Å, half of the Mn1–Mn2 pairs at 5.15 Å and all of the Mn2–Mn2 pairs at 5.40 Å)", "energy_meV_per_magnetic_atom": -18.0}, {"order": "spins opposed in all of the Mn2–Mn2 pairs at 2.96 Å, all at 3.06 Å, half of the Mn1–Mn2 pairs at 5.15 Å and none of the Mn2–Mn2 pairs at 5.40 Å", "energy_meV_per_magnetic_atom": -17.2}, {"order": "spins opposed in all of the Mn2–Mn2 pairs at 2.96 Å, none at 3.06 Å, none of the Mn1–Mn2 pairs at 5.15 Å and half of the Mn2–Mn2 pairs at 5.40 Å", "energy_meV_per_magnetic_atom": -11.6}, {"order": "parallel spins", "energy_meV_per_magnetic_atom": 0}]}, "structure": {"cell": {"a": 10.792, "b": 6.019, "c": 9.814, "beta": 91.99}, "sites": [["Li", "2a", 0, 0, 0], ["Li", "2a", 0.0196, 0, 0.5092], ["Li", "2a", 0.3382, 0, 0.5972], ["Li", "2a", 0.6698, 0, 0.0917], ["Mn", "2a", 0.1689, 0, 0.2788], ["Mn", "4b", 0.0855, 0.2543, 0.7829], ["Sn", "2a", 0.3275, 0, 0.0017], ["Sn", "2a", 0.6656, 0, 0.5073], ["Sn", "2a", 0.8311, 0, 0.7774], ["Sn", "4b", 0.4142, 0.2466, 0.2809], ["O", "2a", 0.0044, 0, 0.6922], ["O", "2a", 0.1556, 0, 0.8944], ["O", "2a", 0.341, 0, 0.3946], ["O", "2a", 0.4831, 0, 0.1521], ["O", "2a", 0.5256, 0, 0.664], ["O", "2a", 0.6641, 0, 0.8823], ["O", "2a", 0.8368, 0, 0.3978], ["O", "2a", 0.9937, 0, 0.1822], ["O", "4b", 0.0764, 0.2494, 0.4035], ["O", "4b", 0.2472, 0.2747, 0.6456], ["O", "4b", 0.2639, 0.23, 0.1447], ["O", "4b", 0.4115, 0.2552, 0.8989]], "relaxed_in": "r²SCAN+U (U = 1.7 eV on Mn)", "starting_structure": "a calculated one from the Materials Project"}, "ground_state": {"method": "r²SCAN+U", "program": "dft", "energy_above_hull_meV_per_atom": 26}, "notes_on_the_results": {"notes": ["By their coarse meshes of k-points, the list's energies can be several meV off.", "The magnetic order is undecided, since the lowest states are too close to rank with confidence. One of them has opposed spins and no net moment, and the values are for another. Spins are opposed in all of the Mn2–Mn2 pairs at 2.96 Å and in all at 3.06 Å.", "This is the lowest state found from 13 collinear starts. The list's distances and energies, per Mn, are from rougher runs with fewer k-points, on the structure relaxed from parallel spins. With the two compared states relaxed and with the full k-points, this state lies 18.5 meV per Mn below parallel spins. The gap depends on the order: in r²SCAN+U and on the same k-points, another state, with opposed spins and no net moment, has a gap that is 0.17 eV wider. The list leaves out further states, from −9.1 up.", "The electrons with a U may settle in several states, and this is the lowest that a search found in this cell."]}}